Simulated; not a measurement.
{"material": "In₀.₁₂₅Ga₀.₈₇₅N/GaN on GaN(0001)", "family": "junctions of wurtzite nitrides and oxides", "design": {"substrate": "GaN", "face": "0001", "first": "In0.125Ga0.875N", "second": "GaN"}, "junction": "In₀.₁₂₅Ga₀.₈₇₅N/GaN on GaN(0001)", "substrate": "GaN", "face": "0001", "method": "VASP 6.6.1. Each layer is strained to the substrate's lattice and relaxed in r²SCAN+rVV10. Its band edges are HSE06's, plus the shift that spin–orbit coupling gives the valence edge in r²SCAN. In the first layer, the runs without and with the coupling were repeated with a tighter solver, and the shift is from those. A superlattice of the two, relaxed in r²SCAN, lines them up. An alloy's conduction edge is the centre of its lowest unfolded valley.", "check_against_measurements": {"summary": "Against ten measured wurtzite junctions, all with GaN or ZnO as one side, changes in the barrier for holes were worse than predicting none. That comes from ScAlN on GaN, which missed a second-hand value (Jin et al., 2020, as quoted by Lonergan et al., 2026) by 0.79 eV. Our DFT code gives the same barrier within 0.01, and the cause is unchecked. Scandium was left out of these rules after that was seen. The other nine missed by 0.07 on average, where their measured barriers average only 0.11 and none is over 0.25, so they miss the bar too. Of four barriers for electrons, two came out at about half the measured value, and one at over twice it. Larger barriers are unchecked, and the gaps weren't scored.", "properties": {"barrier for electrons": {"bar": "missed, with only four measured junctions against the six needed, which were 0.18 eV off on barriers that average 0.33", "least_change_taken_as_resolved": "0.35 eV"}, "barrier for holes": {"bar": "missed, with an error in a change of 0.25 eV, or 0.09 without one junction with scandium, where predicting no change has 0.17 and the bar is half of that", "least_change_taken_as_resolved": "0.35 eV"}}, "failed": {"barrier for holes, counting one junction with scandium, which was then left out of the family": "an error in a change of 0.25 eV, against a bar of 0.09 and 0.17 for predicting no change"}}, "limits": "The atoms are at rest and the interfaces abrupt. Each layer is taken as coherent and uniform, whether or not it could be grown so. This method's gaps are mostly too small, by up to about 0.3 eV in cubic III–V compounds, 0.5 in cubic II–VI ones and 0.9 in ZnO, so it can close a narrow gap that is really open. On this polar face the layers' polarisation gives them fields. The barriers are the steps at the interfaces, without those. An alloy's small cell can split its top valence bands without any strain, which lifts its valence edge. The small cell also mixes the valleys, so the conduction edge can lie 0.3 eV or more above the cell's lowest level, and is then uncertain by about 0.1. The line-up is the mean over two cuts of the alloy's cell, of which the first is shown. The check against measurements was made without the tighter solver, so it doesn't test that step.", "definition": "A barrier is the step in energy that a carrier meets in passing from the first layer into the second, as the mean of the superlattice's two interfaces. For electrons it is the second layer's conduction edge less the first's, and for holes the first layer's valence edge less the second's.", "barriers_eV": {"HSE06": {"electrons": 0.34, "holes": 0.155}, "HSE06 with spin–orbit coupling": {"electrons": 0.34, "holes": 0.153}}, "alignment_as_calculated": "of type I, with both carriers in the first layer, though its smaller barrier is near enough to zero for the method's error to change the type", "fields_along_0001_in_the_superlattices_layers_MV_per_cm": [-1.0, 1.5], "first_layer": {"material": "In0.125Ga0.875N", "cell": "one special quasirandom structure of 32 atoms", "unstrained_a_by_Vegards_law_A": 3.227, "mean_strain_in_plane_percent": -1.39, "strain_along_growth_axis_percent": 0.8, "mean_tensile_stress_in_plane_GPa": -6.1, "mean_bond_lengths_A": {"Ga–N": 1.944, "In–N": 2.089}, "band_gap_eV": {"HSE06": 2.729, "HSE06 with spin–orbit coupling": 2.73}, "HSE06_valleys_above_conduction_edge_eV": {"Γ": [0.0], "U": [2.35, 2.32, 2.35], "K": [3.23], "M": [3.54, 3.53, 3.54]}, "r2SCAN_splitting_of_top_two_valence_bands_by_strain_and_the_cells_low_symmetry_eV": 0.017, "structure_before_relaxing": {"cell_A": [[6.364, 0.0, 0.0], [-3.182, 5.511, 0.0], [0.0, 0.0, 10.585]], "symbols": ["In", "N", "Ga", "N", "Ga", "N", "Ga", "N", "Ga", "N", "In", "N", "Ga", "N", "Ga", "N", "Ga", "N", "Ga", "N", "Ga", "N", "Ga", "N", "Ga", "N", "Ga", "N", "Ga", "N", "Ga", "N"], "positions_A": [[0.0, 1.837, 1.323], [0.0, 1.837, 3.308], [1.591, 0.919, 3.969], [1.591, 0.919, 0.662], [0.0, 1.837, 6.616], [0.0, 1.837, 8.6], [1.591, 0.919, 9.262], [1.591, 0.919, 5.954], [-1.591, 4.593, 1.323], [-1.591, 4.593, 3.308], [0.0, 3.674, 3.969], [0.0, 3.674, 0.662], [-1.591, 4.593, 6.616], [-1.591, 4.593, 8.6], [0.0, 3.674, 9.262], [0.0, 3.674, 5.954], [3.182, 1.837, 1.323], [3.182, 1.837, 3.308], [4.773, 0.919, 3.969], [4.773, 0.919, 0.662], [3.182, 1.837, 6.616], [3.182, 1.837, 8.6], [4.773, 0.919, 9.262], [4.773, 0.919, 5.954], [1.591, 4.593, 1.323], [1.591, 4.593, 3.308], [3.182, 3.674, 3.969], [3.182, 3.674, 0.662], [1.591, 4.593, 6.616], [1.591, 4.593, 8.6], [3.182, 3.674, 9.262], [3.182, 3.674, 5.954]]}, "structure_after_relaxing": {"cell_A": [[6.364, 0.0, 0.0], [-3.182, 5.511, 0.0], [0.0, 0.0, 10.58]], "symbols": ["In", "N", "Ga", "N", "Ga", "N", "Ga", "N", "Ga", "N", "In", "N", "Ga", "N", "Ga", "N", "Ga", "N", "Ga", "N", "Ga", "N", "Ga", "N", "Ga", "N", "Ga", "N", "Ga", "N", "Ga", "N"], "positions_A": [[-0.0, 1.828, 1.326], [-0.0, 1.738, 3.425], [1.599, 0.904, 4.005], [1.693, 0.876, 0.579], [0.0, 1.809, 6.657], [0.0, 1.827, 8.619], [1.611, 0.916, 9.232], [1.597, 0.903, 5.971], [-1.595, 4.608, 1.275], [-1.681, 4.654, 3.225], [0.0, 3.714, 4.041], [0.0, 3.783, 0.592], [-1.615, 4.591, 6.662], [-1.61, 4.591, 8.602], [-0.0, 3.689, 9.224], [-0.0, 3.672, 6.148], [3.182, 1.829, 1.317], [3.182, 1.833, 3.306], [4.765, 0.904, 4.005], [4.671, 0.876, 0.579], [3.182, 1.84, 6.606], [3.182, 1.848, 8.557], [4.753, 0.916, 9.232], [4.767, 0.903, 5.971], [1.595, 4.608, 1.275], [1.681, 4.654, 3.225], [3.182, 3.686, 3.942], [3.182, 3.664, 0.644], [1.615, 4.591, 6.662], [1.61, 4.591, 8.602], [3.182, 3.664, 9.265], [3.182, 3.675, 5.924]]}}, "second_layer": {"material": "GaN", "cell": "four atoms", "unstrained_a_by_Vegards_law_A": 3.182, "mean_strain_in_plane_percent": 0.0, "strain_along_growth_axis_percent": -0.0, "mean_tensile_stress_in_plane_GPa": 0.0, "mean_bond_lengths_A": {"Ga–N": 1.947}, "band_gap_eV": {"HSE06": 3.224, "HSE06 with spin–orbit coupling": 3.223}, "HSE06_valleys_above_conduction_edge_eV": {"Γ": [-0.0], "U": [2.18, 2.18, 2.18], "K": [3.11], "M": [3.15, 3.15, 3.15]}, "r2SCAN_splitting_of_top_two_valence_bands_eV": 0.004, "structure_before_relaxing": {"cell_A": [[3.182, 0.0, 0.0], [-1.591, 2.756, 0.0], [0.0, 0.0, 5.181]], "symbols": ["Ga", "N", "Ga", "N"], "positions_A": [[0.0, 1.837, 1.295], [0.0, 1.837, 3.238], [1.591, 0.919, 3.886], [1.591, 0.919, 0.648]]}, "structure_after_relaxing": {"cell_A": [[3.182, 0.0, 0.0], [-1.591, 2.756, 0.0], [0.0, 0.0, 5.181]], "symbols": ["Ga", "N", "Ga", "N"], "positions_A": [[0.0, 1.837, 1.291], [0.0, 1.837, 3.243], [1.591, 0.919, 3.881], [1.591, 0.919, 0.652]]}}, "superlattice_before_relaxing": {"cell_A": [[6.364, 0.0, 0.0], [-3.182, 5.511, 0.0], [0.0, 0.0, 31.412]], "symbols": ["In", "N", "Ga", "N", "Ga", "N", "Ga", "N", "Ga", "N", "In", "N", "Ga", "N", "Ga", "N", "Ga", "N", "Ga", "N", "Ga", "N", "Ga", "N", "Ga", "N", "Ga", "N", "Ga", "N", "Ga", "N", "In", "N", "Ga", "N", "Ga", "N", "In", "N", "Ga", "N", "Ga", "N", "Ga", "N", "Ga", "N", "Ga", "N", "Ga", "N", "Ga", "N", "Ga", "N", "Ga", "N", "Ga", "N", "Ga", "N", "Ga", "N", "Ga", "N", "Ga", "N", "Ga", "N", "Ga", "N", "Ga", "N", "Ga", "N", "Ga", "N", "Ga", "N", "Ga", "N", "Ga", "N", "Ga", "N", "Ga", "N", "Ga", "N", "Ga", "N", "Ga", "N", "Ga", "N"], "positions_A": [[0.0, 1.828, 1.326], [0.0, 1.738, 3.425], [1.599, 0.904, 4.005], [1.693, 0.876, 0.579], [0.0, 1.809, 6.657], [0.0, 1.827, 8.619], [1.611, 0.916, 9.232], [1.597, 0.903, 5.971], [-1.595, 4.608, 1.275], [-1.681, 4.654, 3.225], [0.0, 3.714, 4.041], [0.0, 3.783, 0.592], [-1.615, 4.591, 6.662], [-1.61, 4.591, 8.602], [-0.0, 3.689, 9.224], [0.0, 3.672, 6.148], [3.182, 1.829, 1.317], [3.182, 1.833, 3.306], [4.765, 0.904, 4.005], [4.671, 0.876, 0.579], [3.182, 1.84, 6.606], [3.182, 1.848, 8.557], [4.753, 0.916, 9.232], [4.767, 0.903, 5.971], [1.595, 4.608, 1.275], [1.681, 4.654, 3.225], [3.182, 3.686, 3.942], [3.182, 3.664, 0.644], [1.615, 4.591, 6.662], [1.61, 4.591, 8.602], [3.182, 3.664, 9.265], [3.182, 3.675, 5.924], [0.0, 1.828, 11.906], [0.0, 1.738, 14.004], [1.599, 0.904, 14.584], [1.693, 0.876, 11.159], [-1.595, 4.608, 11.855], [-1.681, 4.654, 13.805], [0.0, 3.714, 14.621], [0.0, 3.783, 11.172], [3.182, 1.829, 11.897], [3.182, 1.833, 13.885], [4.765, 0.904, 14.584], [4.671, 0.876, 11.159], [1.595, 4.608, 11.855], [1.681, 4.654, 13.805], [3.182, 3.686, 14.522], [3.182, 3.664, 11.223], [0.0, 1.837, 17.16], [-0.0, 1.837, 19.112], [1.591, 0.919, 19.751], [1.591, 0.919, 16.522], [0.0, 1.837, 22.341], [-0.0, 1.837, 24.293], [1.591, 0.919, 24.931], [1.591, 0.919, 21.703], [0.0, 1.837, 27.522], [-0.0, 1.837, 29.474], [1.591, 0.919, 30.112], [1.591, 0.919, 26.883], [-1.591, 4.593, 17.16], [-1.591, 4.593, 19.112], [-0.0, 3.674, 19.751], [0.0, 3.674, 16.522], [-1.591, 4.593, 22.341], [-1.591, 4.593, 24.293], [-0.0, 3.674, 24.931], [0.0, 3.674, 21.703], [-1.591, 4.593, 27.522], [-1.591, 4.593, 29.474], [-0.0, 3.674, 30.112], [0.0, 3.674, 26.883], [3.182, 1.837, 17.16], [3.182, 1.837, 19.112], [4.773, 0.919, 19.751], [4.773, 0.919, 16.522], [3.182, 1.837, 22.341], [3.182, 1.837, 24.293], [4.773, 0.919, 24.931], [4.773, 0.919, 21.703], [3.182, 1.837, 27.522], [3.182, 1.837, 29.474], [4.773, 0.919, 30.112], [4.773, 0.919, 26.883], [1.591, 4.593, 17.16], [1.591, 4.593, 19.112], [3.182, 3.674, 19.751], [3.182, 3.674, 16.522], [1.591, 4.593, 22.341], [1.591, 4.593, 24.293], [3.182, 3.674, 24.931], [3.182, 3.674, 21.703], [1.591, 4.593, 27.522], [1.591, 4.593, 29.474], [3.182, 3.674, 30.112], [3.182, 3.674, 26.883]]}, "superlattice_after_relaxing": {"cell_A": [[6.364, 0.0, 0.0], [-3.182, 5.511, 0.0], [0.0, 0.0, 31.412]], "symbols": ["In", "N", "Ga", "N", "Ga", "N", "Ga", "N", "Ga", "N", "In", "N", "Ga", "N", "Ga", "N", "Ga", "N", "Ga", "N", "Ga", "N", "Ga", "N", "Ga", "N", "Ga", "N", "Ga", "N", "Ga", "N", "In", "N", "Ga", "N", "Ga", "N", "In", "N", "Ga", "N", "Ga", "N", "Ga", "N", "Ga", "N", "Ga", "N", "Ga", "N", "Ga", "N", "Ga", "N", "Ga", "N", "Ga", "N", "Ga", "N", "Ga", "N", "Ga", "N", "Ga", "N", "Ga", "N", "Ga", "N", "Ga", "N", "Ga", "N", "Ga", "N", "Ga", "N", "Ga", "N", "Ga", "N", "Ga", "N", "Ga", "N", "Ga", "N", "Ga", "N", "Ga", "N", "Ga", "N"], "positions_A": [[-0.0, 1.832, 1.342], [-0.0, 1.74, 3.438], [1.6, 0.908, 4.012], [1.691, 0.879, 0.6], [-0.0, 1.809, 6.654], [-0.0, 1.825, 8.614], [1.612, 0.914, 9.219], [1.597, 0.903, 5.976], [-1.598, 4.614, 1.296], [-1.683, 4.657, 3.242], [-0.0, 3.717, 4.044], [-0.0, 3.79, 0.628], [-1.615, 4.59, 6.66], [-1.61, 4.589, 8.597], [-0.0, 3.687, 9.212], [-0.0, 3.671, 6.15], [3.182, 1.835, 1.329], [3.182, 1.837, 3.317], [4.764, 0.908, 4.012], [4.673, 0.879, 0.6], [3.182, 1.84, 6.606], [3.182, 1.847, 8.554], [4.752, 0.914, 9.219], [4.767, 0.903, 5.976], [1.598, 4.614, 1.296], [1.683, 4.657, 3.242], [3.182, 3.689, 3.951], [3.182, 3.672, 0.661], [1.615, 4.59, 6.66], [1.61, 4.589, 8.597], [3.182, 3.662, 9.255], [3.182, 3.674, 5.929], [0.0, 1.824, 11.881], [0.0, 1.736, 13.978], [1.601, 0.902, 14.55], [1.694, 0.873, 11.144], [-1.596, 4.605, 11.835], [-1.684, 4.651, 13.782], [0.0, 3.713, 14.583], [-0.0, 3.781, 11.158], [3.182, 1.827, 11.877], [3.182, 1.832, 13.86], [4.764, 0.902, 14.551], [4.67, 0.873, 11.144], [1.596, 4.605, 11.835], [1.684, 4.651, 13.782], [3.182, 3.683, 14.495], [3.182, 3.661, 11.21], [0.0, 1.804, 17.178], [0.0, 1.818, 19.126], [1.593, 0.915, 19.767], [1.6, 0.899, 16.511], [0.0, 1.837, 22.344], [0.0, 1.841, 24.29], [1.588, 0.922, 24.932], [1.593, 0.918, 21.711], [-0.0, 1.845, 27.529], [-0.0, 1.847, 29.486], [1.61, 0.922, 30.085], [1.588, 0.925, 26.879], [-1.612, 4.589, 17.2], [-1.603, 4.59, 19.14], [0.0, 3.665, 19.746], [0.0, 3.669, 16.687], [-1.587, 4.591, 22.345], [-1.589, 4.597, 24.291], [0.0, 3.676, 24.932], [0.0, 3.671, 21.699], [-1.594, 4.597, 27.511], [-1.598, 4.596, 29.455], [-0.0, 3.7, 30.101], [-0.0, 3.679, 26.879], [3.182, 1.832, 17.154], [3.182, 1.834, 19.109], [4.771, 0.915, 19.767], [4.764, 0.899, 16.511], [3.182, 1.834, 22.356], [3.182, 1.838, 24.299], [4.776, 0.922, 24.932], [4.771, 0.918, 21.711], [3.182, 1.849, 27.502], [3.182, 1.855, 29.441], [4.754, 0.922, 30.085], [4.776, 0.925, 26.879], [1.612, 4.589, 17.2], [1.603, 4.59, 19.14], [3.182, 3.664, 19.779], [3.182, 3.669, 16.477], [1.587, 4.591, 22.345], [1.589, 4.597, 24.291], [3.182, 3.68, 24.923], [3.182, 3.669, 21.72], [1.594, 4.597, 27.511], [1.597, 4.596, 29.455], [3.182, 3.678, 30.112], [3.182, 3.683, 26.865]]}, "run_times": ["r²SCAN+rVV10 relaxation of a strained layer in VASP, 2 runs (4 to 32 atoms): 84 to 1,691 s each on 16 vCPUs (Intel Xeon).", "r²SCAN and HSE06 levels of a strained layer in VASP, 2 runs (4 to 32 atoms): 319 to 4,458 s each on 16 vCPUs (AMD EPYC).", "r²SCAN levels of a strained layer, without and with spin–orbit coupling, in VASP, 2 runs (4 to 32 atoms): 88 to 1,042 s each on 16 vCPUs (AMD EPYC).", "r²SCAN relaxation of the superlattice in VASP, 2 runs (96 atoms): 1,561 to 1,660 s each on 60 vCPUs (Intel Xeon).", "r²SCAN levels of a strained layer, without spin–orbit coupling, with a tighter solver, in VASP (32 atoms): 139 s on 16 vCPUs (AMD EPYC).", "r²SCAN levels of a strained layer, with spin–orbit coupling, with a tighter solver, in VASP (32 atoms): 863 s on 16 vCPUs (Intel Xeon)."]}